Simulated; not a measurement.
{"formula": "Cu2Au4Zn3", "space_group": "C2/m", "property": "plasma frequency and Fermi velocity", "method": {"name": "r²SCAN", "program": "The DFT code and BoltzTraP2 26.3.1", "known_error": "In our tests on 28 metals, its plasma frequencies missed the measured ones by 13% in the median and were mostly too high, most of all in the magnets Fe and FeSn, at 1.7 and 2.6 times the measured."}, "notes": ["BoltzTraP2 interpolated the bands from 1214 irreducible k-points. The sums over the Fermi surface are at 300 K, without spin–orbit coupling. The plasma frequency is Drude's, unscreened. All electrons are taken to have one mean free path λ, which isn't calculated. Correlations that make electrons heavier are left out."], "values": {"plasma_frequency_eV": 7.61, "rms_fermi_velocity_1e5_m_per_s": 11.0, "resistivity_times_mean_free_path_1e-16_ohm_m2": 9.97, "lowest_plasma_frequency_eV": 6.89, "highest_plasma_frequency_eV": 8.46, "resistivity_times_mean_free_path_along_best_axis_1e-16_ohm_m2": 8.19, "resistivity_times_mean_free_path_along_worst_axis_1e-16_ohm_m2": 11.7}, "structure": {"cell": {"a": 8.719, "b": 3.899, "c": 8.297, "beta": 107.35}, "sites": [["Cu", "4i", 0.3207, 0, 0.7729], ["Au", "4i", 0.0227, 0, 0.335], ["Au", "4i", 0.3372, 0, 0.1123], ["Zn", "2a", 0, 0, 0], ["Zn", "4i", 0.3382, 0, 0.4424]], "relaxed_in": "r²SCAN", "starting_structure": "a calculated one from the Alexandria database"}, "ground_state": {"method": "r²SCAN", "program": "dft", "energy_above_hull_meV_per_atom": 15, "magnetic_order": "none"}, "notes_on_the_results": {"notes": ["The plasma frequency is 8.46 eV at 19° from a, 7.38 along b and 6.89 at 19° from the normal to the ab plane, with a root mean square of 7.61. On their own k-mesh, these sums have 0.27 states per eV and atom at the Fermi level.", "The resistivity times λ is 8.19 × 10⁻¹⁶ Ω m² at 15° from a, 10.7 along b and 11.7 at 15° from the normal to the ab plane, with a harmonic mean of 9.97."]}, "run_times": {"this_property": ["r²SCAN single point with band energies, 5 runs (9 atoms, 320 k-points): from 11 s (bands at 320 k-points) to 31 s (bands at 1,214 k-points) on 16 vCPUs, summing to 97 s.", "BoltzTraP2, band interpolation and Boltzmann transport, 3 runs (9 atoms, 5 bands): from 12 s (164 irreducible k-points) to 12 s (1,214 irreducible k-points) on 4 vCPUs (AMD EPYC), summing to 36 s.", "Together these used 28 vCPU-minutes."]}}